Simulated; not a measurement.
{"formula": "Mg6Pd2Cu", "space_group": "P-3m1", "property": "Bader charges", "method": {"name": "r²SCAN, with Bader's analysis of the density", "program": "our DFT code", "known_error": "In our tests on over 100 crystals, our DFT code's and VASP's mean charges of an element differed by 0.01 e in the median, and by about 0.3 e at most, in perchlorates, where our DFT code's match a calculation with all the electrons."}, "notes": ["Sites are numbered by element in the order of the structure's list, and are given only where an element's atoms differ by 0.05 e or more.", "A Bader charge is not an oxidation state: in a salt it's usually smaller, and in an alloy it also counts how the atoms share the space.", "Our own script averages the atoms' charges, and gives any maximum of the density on a bond between two like atoms of a non-metal or metalloid to those atoms.", "Electrons between the atoms, as in an electride, count as an atom's unless the density has a maximum there."], "structure": {"cell": {"a": 4.59, "c": 8.578}, "sites": [["Mg", "2c", 0, 0, 0.2984], ["Mg", "2d", "1/3", "2/3", 0.0894], ["Mg", "2d", "1/3", "2/3", 0.4373], ["Pd", "2d", "1/3", "2/3", 0.7588], ["Cu", "1a", 0, 0, 0]], "relaxed_in": "r²SCAN", "starting_structure": "a calculated one from the Alexandria database"}, "values": {"mean_charges_e": {"Mg": 1.45, "Pd": -3.54, "Cu": -1.62}, "charges_of_unlike_sites_e": {"Mg1": 1.45, "Mg2": 1.54, "Mg3": 1.36}, "mean_basin_volumes_Å3": {"Mg": 7.0, "Pd": 44.0, "Cu": 26.2}}, "ground_state": {"method": "r²SCAN", "program": "our DFT code", "energy_above_hull_meV_per_atom": 51, "magnetic_order": "none"}, "run_times": {"this_property": ["Our DFT code, r²SCAN single point with Bader charges (9 atoms, 726 k-points): 19 s on 4 vCPUs (AMD EPYC)."]}}